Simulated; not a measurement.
{"formula": "Ir3InGa2", "space_group": "P4/mmm", "property": "relaxed structure and formation energy", "method": {"name": "r²SCAN", "program": "our DFT code", "known_error": "On alloys and other crystals with few anions or none in our tests, it missed measured formation enthalpies by 0.05 eV per atom and volumes by 1.5% on average. Its competing phases and elements may have used any of our builds. Put on one zero, their energies agreed within 0.13 meV per atom in nine of ten, but about one magnetic run in fifty ended in another state."}, "notes": ["A learned potential took the relaxation's first steps, and DFT finished it. No distortion of lower symmetry was looked for, except any that an order of spins or orbitals brings, so the crystal may be unstable against one.", "The values with spin–orbit coupling rest on a further run, with no atom moved. All the others leave it out. In our tests on six compounds, our DFT code and VASP differed by 0.01 eV per atom on average in the coupling's effect on the formation energy.", "The hull is built from a list of measured and predicted phases of these elements, in the same method. Most of those were relaxed by a learned potential and then loosely by DFT, which in a few left the potential's cell as it was.", "In our tests the cohesive energies of 22 transition metals missed by 0.4 eV per atom on average, and a compound carries its elements' errors in proportion.", "The states at the Fermi level are averaged over about 0.1 eV.", "A label such as Ir1 counts that element's sites, in the structure's order.", "The formation energy is relative to fcc Ir, tetragonal In and α-Ga.", "Our list of phases has no other structure of this formula, so none was compared."], "values": {"formation_energy_eV_per_atom": -0.36, "energy_above_hull_meV_per_atom": 14, "cohesive_energy_eV_per_atom": 5.27, "band_gap_eV": 0.0, "states_at_fermi_level_per_eV_per_atom": 0.29, "unenhanced_sommerfeld_coefficient_mJ_per_K2_per_mol_of_atoms": 0.68, "density_g_per_cm3": 15.51, "volume_Å3_per_atom": 14.83, "magnetic_order": "none", "formation_energy_with_spin_orbit_eV_per_atom": -0.333, "band_gap_with_spin_orbit_eV": 0.0, "states_at_fermi_level_with_spin_orbit_per_eV_per_atom": 0.28, "dimensions_of_bonding": 3, "is_polar": false, "nearest_neighbours_Å": {"Ir–Ga": 2.58, "Ir–In": 2.86}, "neighbours": {"Ir1": "8 Ga at 2.64 Å and 6 Ir (4 at 2.99 and 2 at 3.05 Å)", "Ir2": "4 Ga at 2.58 Å, 4 In at 2.86 Å and 5 Ir (4 at 2.99 and 1 at 3.05 Å)", "In": "8 Ir at 2.86 Å and 4 In at 2.99 Å", "Ga": "8 Ir (4 at 2.58 and 4 at 2.64 Å) and 4 Ga at 2.99 Å"}, "shortest_distances_of_other_pairs_Å": {"In–Ga": 3.41}, "lowest_mixture_of_other_formulas": [{"formula": "IrGa", "space_group": "C2/m", "share_of_atoms": 0.5, "formation_energy_eV_per_atom": -0.441, "structure_is_by_analogy": true}, {"formula": "Ir2In2Ga", "space_group": "Immm", "share_of_atoms": 0.417, "formation_energy_eV_per_atom": -0.368, "structure_is_from": "Alexandria"}, {"formula": "Ir", "share_of_atoms": 0.083}], "energy_above_that_mixture_meV_per_atom": 14}, "structure": {"cell": {"a": 2.988, "c": 9.964}, "sites": [["Ir", "1a", 0, 0, 0], ["Ir", "2g", 0, 0, 0.3059], ["In", "1d", 0.5, 0.5, 0.5], ["Ga", "2h", 0.5, 0.5, 0.1582]], "relaxed_in": "r²SCAN", "before_relaxation": {"source": "a calculated one from the Alexandria database", "space_group": "P4/mmm", "cell": {"a": 3.022, "c": 10.04}, "sites": [["Ir", "1a", 0, 0, 0], ["Ir", "2g", 0, 0, 0.306], ["In", "1d", 0.5, 0.5, 0.5], ["Ga", "2h", 0.5, 0.5, 0.1582]]}}, "notes_on_the_results": {"notes": ["The IrGa in the mixture lies 11 meV per atom below a measured form, which is in space group Pm-3m (COD 1523837).", "The relaxed crystal is itself among the listed phases, one from Alexandria.", "No lower state came from starting with parallel spins."]}, "run_times": {"relaxation_and_ground_state": ["The learned potential PET-MAD, first guess at the structure, which DFT may not use (6 atoms): 13 s on 4 vCPUs (Intel Xeon).", "Our DFT code, r²SCAN single point, 5 runs (6 atoms): from 6 s (128 k-points, spin-polarised) to 11 s (972 k-points) on 4 vCPUs, summing to 36 s.", "Our DFT code, r²SCAN relaxation, 2 runs (6 atoms): 7 s (432 k-points, 5 steps) and 10 s (972 k-points, 4 steps) on 4 vCPUs (AMD EPYC 9R45).", "Our DFT code, r²SCAN single point with band energies (6 atoms, 486 k-points, bands at 241 k-points): 27 s on 4 vCPUs (Intel Xeon Platinum 8259CL).", "Our DFT code, r²SCAN single point with density of states (6 atoms, 200 k-points, 1,600-point k-mesh for the density of states): 7 s on 4 vCPUs (AMD EPYC 9R45).", "Our DFT code, r²SCAN+SOC single point with density of states (6 atoms, 200 k-points, 1,600-point k-mesh for the density of states): 20 s on 4 vCPUs (AMD EPYC 9R45).", "Together these used 8.0 vCPU-minutes."]}}